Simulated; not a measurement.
{"formula": "C16H6S6", "space_group": "C2/c", "property": "electric field gradients and quadrupole couplings", "method": {"name": "r²SCAN+rVV10", "program": "dft", "known_error": "In our tests on 74 crystals, 83 quadrupole couplings of various elements lay typically 10% from the measured ones, and within 25% four times in five, though small ones can be far off."}, "notes": ["The gradients are for atoms at rest. Vzz is the tensor's principal value of largest size. A coupling is the size of eQVzz/h, for the isotope's tabulated quadrupole moment Q (Stone, IAEA, INDC(NDS)-0833, 2021). A site's number counts its element's sites in the structure's order.", "Our tests had no ²H. Where water or a CH₃, NH₃ or NH₄ group turns, a measured coupling is an average, and can be far smaller."], "caution": "Some of these results are doubtful; see the notes after them.", "values": {"sites": {"C1": {"Vzz_1e21_V_per_m2": -1.96, "asymmetry": 0.55}, "C2": {"Vzz_1e21_V_per_m2": 1.71, "asymmetry": 0.34}, "C3": {"Vzz_1e21_V_per_m2": -1.66, "asymmetry": 0.56}, "C4": {"Vzz_1e21_V_per_m2": -1.31, "asymmetry": 0.96}, "C5": {"Vzz_1e21_V_per_m2": 1.31, "asymmetry": 0.99}, "C6": {"Vzz_1e21_V_per_m2": -1.74, "asymmetry": 0.46}, "C7": {"Vzz_1e21_V_per_m2": 1.28, "asymmetry": 0.27}, "C8": {"Vzz_1e21_V_per_m2": -1.88, "asymmetry": 0.63}, "H1": {"Vzz_1e21_V_per_m2": 2.99, "asymmetry": 0.09, "isotope": "2H", "quadrupole_coupling_size_MHz": 0.207, "highest_NQR_line_MHz": 0.16}, "H2": {"Vzz_1e21_V_per_m2": 2.96, "asymmetry": 0.05, "isotope": "2H", "quadrupole_coupling_size_MHz": 0.204, "highest_NQR_line_MHz": 0.156}, "H3": {"Vzz_1e21_V_per_m2": 2.92, "asymmetry": 0.08, "isotope": "2H", "quadrupole_coupling_size_MHz": 0.202, "highest_NQR_line_MHz": 0.156}, "S1": {"Vzz_1e21_V_per_m2": 17.8, "asymmetry": 0.72, "Vzz_axis": "at 41° to its shortest bond (to C)", "isotope": "33S", "quadrupole_coupling_size_MHz": 29.8, "highest_NQR_line_MHz": 16.1}, "S2": {"Vzz_1e21_V_per_m2": 18.8, "asymmetry": 0.94, "Vzz_axis": "at 44° to its shortest bond (to C)", "isotope": "33S", "quadrupole_coupling_size_MHz": 31.5, "highest_NQR_line_MHz": 17.9}, "S3": {"Vzz_1e21_V_per_m2": 18.4, "asymmetry": 0.86, "Vzz_axis": "at 44° to its shortest bond (to C)", "isotope": "33S", "quadrupole_coupling_size_MHz": 31.0, "highest_NQR_line_MHz": 17.3}}}, "structure": {"cell": {"a": 33.444, "b": 3.841, "c": 11.04, "beta": 101.06}, "sites": [["C", "8f", 0.0354, 0.159, 0.4045], ["C", "8f", 0.0514, 0.3023, 0.5168], ["C", "8f", 0.0943, 0.3154, 0.5358], ["C", "8f", 0.1105, 0.1822, 0.4376], ["C", "8f", 0.1534, 0.2012, 0.4604], ["C", "8f", 0.1693, 0.3476, 0.5756], ["C", "8f", 0.212, 0.377, 0.6012], ["C", "8f", 0.229, 0.2531, 0.5052], ["H", "8f", 0.0036, 0.1131, 0.3661], ["H", "8f", 0.0332, 0.3953, 0.5812], ["H", "8f", 0.2296, 0.4899, 0.6846], ["S", "8f", 0.072, 0.04, 0.3216], ["S", "8f", 0.1316, 0.4602, 0.6565], ["S", "8f", 0.192, 0.0944, 0.3839]], "relaxed_in": "r²SCAN+rVV10", "starting_structure": "a measured one from the Crystallography Open Database"}, "ground_state": {"method": "r²SCAN+rVV10", "program": "dft", "energy_above_hull_meV_per_atom": 229, "magnetic_order": "none"}, "notes_on_the_results": {"notes": ["By Löwdin's projections, S1's p orbital along the axis of Vzz holds 0.96 electrons, and the two across it 1.51 each on average; S2's p orbital along the axis of Vzz holds 0.95 electrons, and the two across it 1.52 each on average; S3's p orbital along the axis of Vzz holds 0.95 electrons, and the two across it 1.52 each on average. These counts move charge from anions to cations, so they compare only between sites with like neighbours, and to about 0.03 electron. In our tests such counts followed large changes of a gradient, but not always those of about 10%.", "Where the asymmetry is near 1, Vzz's sign and axis say little.", "The remaining notes are on the crystal's structure and ground state.", "In our tests on crystals of molecules, so narrow a gap in r²SCAN+rVV10 was typically 25 to 40% narrower than HSE06's, which may itself be too narrow."]}, "run_times": {"this_property": ["r²SCAN+rVV10 single point with electric field gradients (56 atoms, 60 k-points): 30 s on 16 vCPUs (Intel Xeon).", "r²SCAN+rVV10 single point (56 atoms, 60 k-points): 24 s on 16 vCPUs (AMD EPYC).", "Together these used 14 vCPU-minutes."]}}